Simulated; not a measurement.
{"formula": "CoRh2S4", "space_group": "Fd-3m", "property": "surface energy and band edges", "of": {"face": "(1 0 0)", "terminations": ["2 S, with 2 Rh at 0.09 Å beneath it as cut", "Co, with 2 S at 1.14 Å beneath it as cut"]}, "method": {"name": "r²SCAN on a slab, with HSE06 for the band edges that are marked so", "program": "dft", "known_error": "Magnets with a gap are untested, and on ten faces of other crystals ionisation energies were on average 0.8 eV too low in r²SCAN and 0.4 eV off in HSE06, and up to 1.7 and 1.1 too low."}, "notes": ["Those differ slightly, which adds to the error of any difference between the runs, and can by itself fail a check.", "The slab was started in the crystal's magnetic order, and no other was tried at the face.", "The band edges given are the crystal's own.", "The surface stress is rough: in our test on one face of a metal, it went from 0.8 to 1.9 N/m with the mesh and the thickness.", "The moments are sizes, for each element's outermost atoms, however deep those lie. Each is within a sphere whose radius is about 0.4 of its atom's shortest bond, so a change in that bond at the face changes the value by that alone.", "The cut breaks 8.3 Rh–S (2.37 Å) and 4.1 Co–S (2.28 Å) bonds per nm², for the two new faces together.", "The slab's two sides differ, so its energy and stress are their means, and any pair of numbers is in the order of the terminations.", "The slab's atoms weren't shaken in DFT, so any distortion that orders the orbitals at the face may have been missed. In our tests with a U on six faces whose ions have a choice of orbitals, shaking lowered two surface energies, by 12 and 23%.", "The slab is bare and stoichiometric. A learned potential (PET-OMat) chose its cut and starting positions, from which r²SCAN relaxed it, with its middle held. A reconstruction may have been missed.", "The remaining notes are on the crystal's structure and ground state.", "r²SCAN's large moments can open a gap in a chalcogenide or pnictide of Fe, Co or Ni that is really a metal, as FeSe is, though a real gap may also be over twice as wide.", "r²SCAN can choose the wrong magnetic order, or give one to a crystal that really has none."], "caution": "Some of these results are doubtful; see the notes after them.", "values": {"mean_surface_energy_J_per_m2": 0.98, "ionisation_energy_eV": [5.79, 5.56], "electron_affinity_eV": [5.32, 5.09], "ionisation_energy_hse06_eV": [6.99, 6.09], "electron_affinity_hse06_eV": [5.55, 4.65], "work_function_eV": [5.47, 5.24], "mean_tensile_surface_stress_averaged_over_directions_N_per_m": -0.6, "outer_atoms_move_out_from_slab_middle_A": [{"S": -0.2}, {"Co": -2.03}], "moment_within_spheres_of_topmost_atoms_μB": [{"Co": 1.9}, {"Co": 1.9}], "their_moment_within_spheres_in_the_crystal_μB": [{"Co": 2.11}, {"Co": 2.11}]}, "structure": {"origin_choice": 2, "cell": {"a": 9.822}, "sites": [["Co", "8a", 0.125, 0.125, 0.125], ["Rh", "16d", 0.5, 0.5, 0.5], ["S", "32e", 0.2589, 0.2589, 0.2589]], "relaxed_in": "r²SCAN", "starting_structure": "a calculated one from the Materials Project", "slab": {"atoms": 70, "thickness_A": 24.6, "surface_cell": {"a": 6.95, "b": 6.95, "gamma": 90.0}}}, "ground_state": {"method": "r²SCAN", "program": "dft", "energy_above_hull_meV_per_atom": 0, "magnetic_order": "antiferromagnetic"}, "notes_on_the_results": {"notes": ["Relaxing forms new Co–S bonds of 2.35 Å in place of severed ones.", "It moves Co atoms by up to 2.0 Å, so the values are of a face that has rearranged, and may no longer end as it was cut.", "The slab has no gap. That may be because its faces have states of their own or charge passes between them, but also because its d or f electrons have filled other orbitals than in the crystal, so all its values are doubtful.", "HSE06 was run on a mesh that is coarse for a slab with no gap, so its band edges are less sure.", "HSE06 changes the step in potential across the face by 0.6 eV, far more than usual, so its band edges are less sure."]}, "run_times": {"this_property": ["The learned potential PET-OMat, first guess at the structure, which DFT may not use (14 atoms): 7 s on 4 vCPUs (Intel Xeon).", "The learned potential PET-OMat, screening and relaxations of candidate slabs, 4 runs: from 60 s (at most 96 atoms, 1 face) to 6.6 min (at most 96 atoms, 7 faces) on 16 vCPUs, summing to 13 min.", "r²SCAN single point, 16 runs (spin-polarised): from 22 s (42 atoms, 9 k-points, cell with vacuum) to 11 min (84 atoms, 15 k-points, cell with vacuum) on 16 vCPUs (AMD EPYC), summing to 76 min.", "r²SCAN single point, 3 runs (14 atoms, spin-polarised): from 68 s (150 k-points) to 1.9 min (180 k-points) on 4 vCPUs (AMD EPYC), summing to 4.3 min.", "r²SCAN single point, 2 runs (84 atoms, spin-polarised, cell with vacuum): 7.4 min (40 k-points) and 9.6 min (64 k-points) on 32 vCPUs (AMD EPYC).", "r²SCAN relaxation in a fixed cell, 8 runs (spin-polarised, cell with vacuum): from 74 s (42 atoms, 16 k-points, 7 steps) to 8.6 min (70 atoms, 24 k-points, 5 steps) on 16 vCPUs (AMD EPYC), summing to 35 min.", "HSE06 single point with band energies (14 atoms, 3×3×3 k-mesh, bands at 4 k-points, spin-polarised): 63 s on 16 vCPUs (AMD EPYC).", "r²SCAN single point with band energies, 2 runs (14 atoms, bands at 1 k-point, spin-polarised): 12 s (3×3×3 k-mesh) and 19 s (5×5×5 k-mesh) on 4 vCPUs (AMD EPYC).", "r²SCAN single point with band energies (70 atoms, 48 k-points, bands at 17 k-points, spin-polarised, cell with vacuum): 11 min on 16 vCPUs (AMD EPYC).", "HSE06 single point, with its SCF unconverged (42 atoms, 9 k-points, spin-polarised, cell with vacuum): 7.6 min on 16 vCPUs (AMD EPYC).", "HSE06 single point, with its SCF unconverged (56 atoms, 6 k-points, spin-polarised, cell with vacuum): 7.0 min on 32 vCPUs (AMD EPYC).", "HSE06 single point, 2 runs (42 atoms, 9 k-points, spin-polarised, cell with vacuum): 2.1 to 2.9 h each on 16 vCPUs (AMD EPYC).", "HSE06 single point (56 atoms, 6 k-points, spin-polarised, cell with vacuum): 4.0 h on 32 vCPUs (AMD EPYC).", "r²SCAN single point (70 atoms, 15 k-points, spin-polarised, cell with vacuum): 17 min on 16 vCPUs (AMD EPYC).", "r²SCAN relaxation in a fixed cell, with its SCF unconverged (84 atoms, 18 k-points, spin-polarised, cell with vacuum, 3 steps): 6.3 h on 16 vCPUs (AMD EPYC).", "r²SCAN relaxation in a fixed cell (84 atoms, 18 k-points, spin-polarised, cell with vacuum, 4 steps): 5.6 h on 32 vCPUs (Intel Xeon).", "Together these used 542 vCPU-hours.", "These runs were for 3 cuts of its faces together."]}}